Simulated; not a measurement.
{"formula": "Ti3Se4", "space_group": "P6_3/m", "property": "surface energy and work function", "of": {"face": "(1 0 -1 0)", "terminations": ["Ti, with Se at 0.69 Å beneath it as cut", "Se, with Se at 0.29 Å and Se at 0.42 Å beneath it as cut"]}, "method": {"name": "r²SCAN on a slab", "program": "dft", "known_error": "In our r²SCAN tests on four faces of Fe and Ni, work functions were 0.25 to 1.0 eV too low, and Fe's mean surface energy matched measurement; other magnets' are untested."}, "notes": ["The slab was started in the crystal's magnetic order, and no other was tried at the face.", "The surface stress is rough: in our test on one face of a metal, it went from 0.8 to 1.9 N/m with the mesh and the thickness.", "The moments are sizes, for each element's outermost atoms, however deep those lie. Each is within a sphere whose radius is about 0.4 of its atom's shortest bond, so a change in that bond at the face changes the value by that alone.", "The cut breaks 11.2 Ti–Se (2.62 to 2.67 Å) and 5.6 Ti–Ti (3.30 Å) bonds per nm², for the two new faces together.", "The slab's two sides differ, so its energy and stress are their means, and any pair of numbers is in the order of the terminations.", "The slab is bare and stoichiometric. A learned potential (PET-OMat) chose its cut and starting positions, from which r²SCAN relaxed it, with its middle held. A reconstruction may have been missed, and no other thickness was tried.", "The remaining notes are on the crystal's structure and ground state.", "Without a U, r²SCAN can turn an insulating sulfide or selenide with moments into a metal, as r²SCAN did GaV₄S₈ in our tests, though most such metals had no gap in HSE06 either."], "caution": "The crystal's structure or ground state is in some doubt; see the notes after the results.", "structure": {"cell": {"a": 9.889, "c": 3.606}, "sites": [["Ti", "6h", 0.4881, 0.1278, 0.25], ["Se", "2c", "1/3", "2/3", 0.25], ["Se", "6h", 0.3506, 0.3018, 0.25]], "relaxed_in": "r²SCAN", "starting_structure": "a calculated one from the Materials Project", "slab": {"atoms": 28, "thickness_A": 17.1, "surface_cell": {"a": 3.61, "b": 9.91, "gamma": 90.0}}}, "values": {"mean_surface_energy_J_per_m2": 0.62, "work_function_eV": [3.66, 4.81], "mean_tensile_surface_stress_averaged_over_directions_N_per_m": 0.1, "outer_atoms_move_out_from_slab_middle_A": [{"Ti": -0.19}, {"Se": 0.01}], "moment_within_spheres_of_topmost_atoms_μB": [{"Ti": 1.2}, {"Ti": 0.56}], "their_moment_within_spheres_in_the_crystal_μB": [{"Ti": 0.11}, {"Ti": 0.53}]}, "ground_state": {"method": "r²SCAN", "program": "dft", "energy_above_hull_meV_per_atom": 0, "magnetic_order": "ferrimagnetic", "kind_of_order_is_decided_in_this_method": false}, "notes_on_the_results": {"notes": ["The remaining notes are on the crystal's structure and ground state.", "Only some starts reach its moments, and DFT often gives such a metal moments that the real one lacks, so this one's may not be real.", "In its magnetic order, a distortion strains the crystal by up to 0.3% and shifts atoms by up to 0.02 Å, which is averaged out in the structure that is given."]}, "run_times": {"this_property": ["The learned potential PET-OMat, first guess at the structure, which DFT may not use (14 atoms): 8 s on 4 vCPUs (AMD EPYC).", "The learned potential PET-OMat, screening and relaxations of candidate slabs, 3 runs (at most 96 atoms): from 51 s (1 face) to 3.4 min (12 faces) on 16 vCPUs, summing to 5.2 min.", "r²SCAN relaxation in a fixed cell, with its SCF unconverged (28 atoms, 40 k-points, spin-polarised, cell with vacuum, 3 steps): 28 min on 16 vCPUs (AMD EPYC).", "r²SCAN relaxation in a fixed cell (28 atoms, 40 k-points, spin-polarised, cell with vacuum, 5 steps): 78 min on 32 vCPUs (Intel Xeon).", "r²SCAN relaxation in a fixed cell, 2 runs (42 atoms, spin-polarised, cell with vacuum): 21 min (30 k-points, 4 steps) and 35 min (16 k-points, 7 steps) on 16 vCPUs.", "r²SCAN single point, 6 runs (spin-polarised): from 2.1 min (14 atoms, 720 k-points) to 27 min (42 atoms, 36 k-points, cell with vacuum) on 16 vCPUs (AMD EPYC), summing to 66 min.", "Together these used 83 vCPU-hours.", "These runs were for 3 cuts of its faces together."]}}